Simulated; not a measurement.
{"formula": "C6H3KN8O9", "space_group": "P-1", "property": "effective masses", "method": {"name": "r²SCAN+rVV10 without spin–orbit coupling or phonons, as the bare bands' conductivity masses, averaged over each edge's carriers at 300 K", "program": "The DFT code and BoltzTraP2 26.3.1"}, "notes": ["A carrier's mass is the harmonic mean over directions.", "The distance to the next band is the least at one k-point, among the states within 0.1 eV of the edge.", "Values are capped at 50 mₑ. A heavier mass is only rough, and the interpolation's noise can make it far too light.", "Coordinates of k are in the reciprocal axes of the conventional cell.", "The remaining notes are on the crystal's structure and ground state.", "The gap in r²SCAN+rVV10 is typically 20 to 30% too narrow, by our tests."], "caution": "Some of these results are doubtful; see the notes after them.", "values": {"electron_mass_mₑ": 7.3, "electron_masses_by_direction_mₑ": {"at 6° from the normal to the bc plane": 3.9, "at 8° from [01−1]": 9.1, "at 18° from [011]": 25}, "electron_density_of_states_mass_mₑ": 7.2, "effective_density_of_conduction_states_at_300_K_per_cm3": 4.9e+20, "conduction_bottom_at": "zone-boundary point k = (0.5, 0, −0.5)", "distance_to_the_next_conduction_band_eV": 0.01, "hole_mass_mₑ": 8.7, "hole_masses_by_direction_mₑ": {"along a": 3.1, "at 4° from c": "over 50", "at 2° from the normal to the ac plane": "over 50"}, "hole_density_of_states_mass_mₑ": 9.4, "effective_density_of_valence_states_at_300_K_per_cm3": 7.3e+20, "valence_top_at": "zone-boundary point k = (0.5, 0, 0)", "distance_to_the_next_valence_band_eV": 0.16}, "structure": {"cell": {"a": 7.259, "b": 8.772, "c": 10.548, "alpha": 107.11, "beta": 93.77, "gamma": 109.57}, "sites": [["K", "2i", 0.0217, 0.2637, 0.431], ["C", "2i", 0.0436, 0.222, 0.9501], ["C", "2i", 0.1156, 0.2225, 0.0772], ["C", "2i", 0.1619, 0.8307, 0.058], ["C", "2i", 0.3243, 0.8588, 0.1601], ["C", "2i", 0.3371, 0.7766, 0.254], ["C", "2i", 0.4702, 0.1282, 0.6703], ["O", "2i", 0.0709, 0.1851, 0.7315], ["O", "2i", 0.0541, 0.54, 0.1723], ["O", "2i", 0.1966, 0.6157, 0.3807], ["O", "2i", 0.2234, 0.0341, 0.4884], ["O", "2i", 0.2188, 0.5764, 0.6485], ["O", "2i", 0.3148, 0.3835, 0.887], ["O", "2i", 0.3465, 0.3002, 0.2646], ["O", "2i", 0.4096, 0.3051, 0.5661], ["O", "2i", 0.4393, 0.2561, 0.0693], ["N", "2i", 0.0308, 0.8287, 0.8584], ["N", "2i", 0.152, 0.2671, 0.8497], ["N", "2i", 0.1952, 0.8585, 0.9404], ["N", "2i", 0.1884, 0.6364, 0.2707], ["N", "2i", 0.3153, 0.263, 0.1412], ["N", "2i", 0.3625, 0.1582, 0.5675], ["N", "2i", 0.3752, 1.0035, 0.7166], ["N", "2i", 0.5003, 0.0108, 0.8197], ["H", "2i", 0.1792, 0.5541, 0.729], ["H", "2i", 0.3314, 0.9029, 0.9089], ["H", "2i", 0.3627, 0.6185, 0.6668]], "relaxed_in": "r²SCAN+rVV10", "starting_structure": "a measured one from the Crystallography Open Database"}, "ground_state": {"method": "r²SCAN+rVV10", "program": "dft", "energy_above_hull_meV_per_atom": 666, "magnetic_order": "none"}, "notes_on_the_results": {"notes": ["The valence band comes within 0.02 eV of its top at the zone-boundary point k = (0.5, 0, −0.5) too.", "Holes, whose edge lies at the zone-boundary point k = (0.5, 0, 0): 3.08 mₑ along a, 60 at 4° from c and 360 at 2° from the normal to the ac plane, with a harmonic mean of 8.72. Their band comes within 0.02 eV of that edge at the zone-boundary point k = (0.5, 0, −0.5), where the gap counts as direct. Their density-of-states mass, with all bands and valleys, is 9.42 mₑ. At the edge's own wavevector, the next band lies 0.27 eV lower. Among the states within 0.1 eV of the edge, that vertical distance falls to about 0.16 eV.", "The remaining notes are on the crystal's structure and ground state.", "Its volume ends 7% smaller than in the measured structure from which it began."], "on_the_method": {"known_error": "We have no test on bands as narrow as its electrons' and holes', whose masses depend strongly on the functional, and whose real carriers often hop as small polarons."}}, "run_times": {"this_property": ["r²SCAN+rVV10 single point with band energies, 4 runs (54 atoms, 20 k-points): from 23 s (bands at 51 k-points) to 2.3 min (bands at 320 k-points) on 16 vCPUs (AMD EPYC), summing to 4.4 min.", "BoltzTraP2, band interpolation and Boltzmann transport (54 atoms, 8 bands, 314 irreducible k-points): 5 s on 4 vCPUs (AMD EPYC).", "Together these used 71 vCPU-minutes."]}}